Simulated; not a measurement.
{"formula": "Cs2Nb3O5Cl7", "space_group": "C2/c", "property": "surface energy and band edges", "of": {"face": "(1 0 0)", "termination": "Cs, with 3 Cl at 0.82 Å beneath it as cut"}, "method": {"name": "r²SCAN+rVV10 on a slab, with HSE06 for the band edges that are marked so", "program": "dft", "known_error": "In our tests on ten faces, ionisation energies were on average 0.4 eV off in HSE06 and 0.8 in r²SCAN, and up to 1.1 and 1.7 too low (MgO), and seven faces' affinities 0.3 and 0.4 eV off on average, and up to 0.9 and 1.2; the surface energy is untested."}, "notes": ["The cut breaks 16.2 Cs–Cl (3.34 to 3.90 Å) bonds per nm², for the two new faces together.", "The slab is bare and stoichiometric. A learned potential (PET-OMat) chose its cut and starting positions, from which r²SCAN+rVV10 relaxed it, with its middle held. A reconstruction may have been missed.", "The remaining notes are on the crystal's structure and ground state.", "The gap in r²SCAN+rVV10 is typically 20 to 30% too narrow, by our tests."], "values": {"surface_energy_J_per_m2": 0.19, "ionisation_energy_eV": 6.77, "electron_affinity_eV": 3.92, "ionisation_energy_hse06_eV": 7.4, "electron_affinity_hse06_eV": 3.69, "gap_at_face_eV": 2.85, "tensile_surface_stress_averaged_over_directions_N_per_m": -0.1, "outer_atoms_move_out_from_slab_middle_A": {"Cs": -0.44}}, "structure": {"cell": {"a": 17.177, "b": 8.874, "c": 11.096, "beta": 109.7}, "sites": [["Cs", "8f", 0.1996, 0.0468, 0.3545], ["Nb", "4e", 0, 0.4657, 0.25], ["Nb", "8f", 0.0028, 0.2128, 0.976], ["O", "4a", 0, 0, 0], ["O", "8f", 0.0008, 0.3981, 0.8764], ["O", "8f", 0.0007, 0.2868, 0.1247], ["Cl", "4e", 0, 0.9051, 0.25], ["Cl", "8f", 0.1467, 0.2102, 0.616], ["Cl", "8f", 0.1481, 0.4414, 0.3257], ["Cl", "8f", 0.1515, 0.2178, 0.0419]], "relaxed_in": "r²SCAN+rVV10", "starting_structure": "a calculated one from the Materials Project", "slab": {"atoms": 102, "thickness_A": 24.3, "surface_cell": {"a": 8.87, "b": 11.1, "gamma": 90.0}}}, "ground_state": {"method": "r²SCAN+rVV10", "program": "dft", "energy_above_hull_meV_per_atom": 0, "magnetic_order": "none"}, "run_times": {"this_property": ["The learned potential PET-OMat, first guess at the structure, which DFT may not use (34 atoms): 11 s on 4 vCPUs (AMD EPYC).", "The learned potential PET-OMat, screening and relaxations of candidate slabs, 4 runs: from 3.5 min (at most 128 atoms, 1 face) to 12 min (at most 128 atoms, 12 faces) on 16 vCPUs, summing to 24 min.", "r²SCAN+rVV10 relaxation in a fixed cell, 4 runs (4 k-points, cell with vacuum): from 38 s (68 atoms, 7 steps) to 2.0 min (102 atoms, 8 steps) on 16 vCPUs (AMD EPYC), summing to 4.5 min.", "r²SCAN+rVV10 single point, 8 runs: from 12 s (34 atoms, 24 k-points) to 59 s (102 atoms, 4 k-points, cell with vacuum) on 16 vCPUs, summing to 4.4 min.", "r²SCAN+rVV10 single point with band energies, 3 runs: from 7 s (34 atoms, 15 k-points, bands at 1 k-point) to 87 s (102 atoms, 6 k-points, bands at 14 k-points, cell with vacuum) on 16 vCPUs (AMD EPYC), summing to 1.7 min.", "HSE06 single point with band energies (34 atoms, 15 k-points, bands at 2 k-points): 36 s on 32 vCPUs (AMD EPYC).", "HSE06 single point (68 atoms, 4 k-points, cell with vacuum): 3.2 min on 16 vCPUs (Intel Xeon).", "Together these used 11 vCPU-hours.", "These runs were for 3 cuts of its faces together."]}}